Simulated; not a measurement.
{"formula": "GaVO4", "space_group": "Pnc2", "property": "effective masses", "method": {"name": "r²SCAN without spin–orbit coupling or phonons, as the bare bands' conductivity masses, averaged over each edge's carriers at 300 K", "program": "The DFT code and BoltzTraP2 26.3.1"}, "notes": ["A carrier's mass is the harmonic mean over directions.", "The distance to the next band is the least at one k-point, among the states within 0.1 eV of the edge.", "Coordinates of k are in the reciprocal axes of the conventional cell.", "The remaining notes are on the crystal's structure and ground state.", "In our tests on thirteen oxides of pentavalent V, the gap in r²SCAN was from 13% narrower than the measured one to 30% wider, and more often wider."], "caution": "Some of these results are doubtful; see the notes after them.", "values": {"electron_mass_mₑ": 4.9, "electron_masses_by_direction_mₑ": {"along a": 4.1, "along b": 4.2, "along c": 7.3}, "electron_density_of_states_mass_mₑ": 13, "effective_density_of_conduction_states_at_300_K_per_cm3": 1.1e+21, "conduction_bottom_at": "near k = (0, 0, 0.42)", "distance_to_the_next_conduction_band_eV": 0.0, "hole_mass_mₑ": 3.8, "hole_masses_by_direction_mₑ": {"along a": 2.7, "along c": 3.5, "along b": 7.1}, "hole_density_of_states_mass_mₑ": 8.3, "effective_density_of_valence_states_at_300_K_per_cm3": 6e+20, "valence_top_at": "near k = (0.17, 0, 0)", "distance_to_the_next_valence_band_eV": 0.02}, "structure": {"cell": {"a": 4.766, "b": 4.408, "c": 5.573}, "sites": [["Ga", "2a", 0, 0, 0], ["V", "2b", 0.5, 0, 0.3549], ["O", "4c", 0.1861, 0.2186, 0.2766], ["O", "4c", 0.3393, 0.7435, 0.5409]], "relaxed_in": "r²SCAN", "starting_structure": "a calculated one from the Alexandria database"}, "ground_state": {"method": "r²SCAN", "program": "dft", "energy_above_hull_meV_per_atom": 43, "magnetic_order": "none"}, "notes_on_the_results": {"notes": ["The remaining notes are on the crystal's structure and ground state.", "The crystal lies 43 meV per atom above another structure of this formula, one built by analogy with a form of InVO₄, in space group Cmcm."], "on_the_method": {"known_error": "We have no test on bands as narrow as its electrons' and holes', whose masses depend strongly on the functional, and whose real carriers often hop as small polarons."}}, "run_times": {"this_property": ["r²SCAN single point with band energies, 3 runs (12 atoms, 72 k-points): from 7 s (bands at 2 k-points) to 13 s (bands at 92 k-points) on 4 vCPUs (AMD EPYC), summing to 31 s.", "r²SCAN single point with band energies, 4 runs (12 atoms, 72 k-points): from 8 s (bands at 249 k-points) to 15 s (bands at 320 k-points) on 16 vCPUs (AMD EPYC), summing to 44 s.", "BoltzTraP2, band interpolation and Boltzmann transport (12 atoms, 8 bands, 616 irreducible k-points): 61 s on 4 vCPUs (AMD EPYC).", "Together these used 18 vCPU-minutes."]}}